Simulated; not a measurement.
{"step": "PFO* → PF* + O*", "face": "Ru(0001)", "about": "Part of a network of reactions for the thermal atomic layer deposition of Ru on itself. The slab was cut from the crystal at rev-vdW-DF2's lattice (a = 2.711, c = 4.276 Å), and is 6.4 Å thick, with its lowest 50% of atoms held. In rev-vdW-DF2's tests of this slab with Cl, CO and an adatom, a finer k-mesh than the energies' moved an energy of adsorption by up to 0.01 eV (0.5%), a wider cell (where the site was the same) by 0.01 eV (0.6%), and more held layers by 0.07 eV (3.3%), where the percentages are of those energies' mean size.", "method": "Plane-wave PAW DFT in our DFT code. rev-vdW-DF2 made the structures and vibrations, from starts that learned potentials proposed, and r²SCAN+rVV10, optB88-vdW and RPBE are single points on those structures. optB88-vdW is close kin to rev-vdW-DF2, so their agreement shows little, and RPBE has no dispersion, so it binds large fragments too weakly. A star marks what is adsorbed. Each fragment is alone in its cell on a clean face, where a film that grows is crowded and rough. Energies are electronic, with no zero-point energy unless they say so. The slab is Ru64, with its lowest 32 atoms held, in a cell of 1.02 nm² by 22.5 Å, with a dipole correction. Its k-mesh is 2×2 shifted for structures and 3×3 shifted for energies, which are extrapolated from a Gaussian smearing of 0.2 eV. Each energy had a search for lower electronic states. rev-vdW-DF2's also tested for a magnet, and the other methods have spin only where it found one. Wavenumbers are with the slab held still, so by the reduced mass the stretch of a bond to one of its atoms is too low, by up to about half where that atom is much the lighter. Reactants and products are each at their lowest found, and apart, from runs that aren't among those timed here. Atoms count as bonded within 1.22 times the sum of their covalent radii plus 0.1 Å, and hollows of different stacking aren't told apart.", "search": "The learned potential PET-MAD began 18 scans and 40 guesses with the bonds half made, and refined the lowest, which it also tried at 24 other places. Another learned potential climbed from 32 copies of the lowest tops. DFT tried 2 of the lowest paths, and a lower one may exist. Moves between sites and conformers are taken to be faster than the step. One calculator jumped between all these structures, which is the likely cause of any warning on its trajectory's energy.", "known_errors": ["Against 15 barriers of small molecules on Ru, Rh, Ir and NiAl, derived from measurements (three are those of functionals that match molecular beams, one of them RPBE), the mean absolute error was 0.41 eV (46% of the mean size) in rev-vdW-DF2, 0.50 (55%) in r²SCAN+rVV10, 0.35 (39%) in optB88-vdW and 0.16 (18%) in RPBE. On average rev-vdW-DF2 put the 7 from the gas 0.56 eV (77%) too low, the 5 splittings on the surface 0.29 eV (31%) too low and the 3 recombinations 0.28 eV (22%) too high. In rev-vdW-DF2, 29 differences between them of over 0.2 eV (0.87 on average) were 58% off, and 86% had the right sign. So rev-vdW-DF2 missed our pass mark (0.2 eV and 25%, with differences under 50% off and 85% right in sign). RPBE met it. Trends between faces are barely tested. No measured case had a halogen, a precursor or a large ligand, or was on Mo or a silicide.", "A random 162 steps were searched again on PET-MAD alone, about three times as hard and from another seed. In rev-vdW-DF2 its top was over 0.1 eV lower (about 14% of a typical barrier) in 24, and that much higher in 11. Only 10 of the lower ones were converged saddles that lead to the products, and those were at most 0.5 eV lower.", "As a test of the program alone, VASP made r²SCAN+rVV10 single points on the same structures for 1099 steps of smaller fragments without spin. Its barriers differed from our DFT code's by a mean 0.004 eV (0.6% of their mean size), and by at most 0.03."], "outcome": "The top is a saddle that was converged on DFT's forces, with a negative curvature along its mode. DFT relaxations from its two sides gave the structures before and after it. Those could stop at 0.05 eV/Å, so either may be a shelf and no true minimum.", "top_above_the_reactants_eV": {"rev-vdW-DF2": 0.96, "r²SCAN+rVV10": 1.08, "optB88-vdW": 1.0, "RPBE": 1.08, "range": "0.12 eV, 12% of their mean size (0.12 eV without RPBE)"}, "reaction_energy_eV": {"rev-vdW-DF2": -0.67, "r²SCAN+rVV10": -0.73, "optB88-vdW": -0.63, "RPBE": -0.51, "range": "0.22 eV, 35% of their mean size (0.10 eV without RPBE)", "signs": "agree"}, "rates": {"about": "By transition-state theory, at kT/h over the highest in free energy of the top and the two sides, with no tunnelling, diffusion or count of equivalent paths. Where two fragments meet, a constant is per site, and is to be multiplied by both coverages. The adsorbate's atoms vibrate harmonically on a rigid slab, with imaginary modes and those under 50 cm⁻¹ raised to that, which understates the entropy of what is loosely bound.", "°C": [200, 300, 400], "forward": {"rev-vdW-DF2_zero_point_change_to_the_top_eV": -0.04, "rev-vdW-DF2_prefactor_over_the_top_at_300_°C_per_s": "6.4e+12", "log10_rate_constant_per_s": {"rev-vdW-DF2": [3.0, 4.7, 6.0], "r²SCAN+rVV10": [1.7, 3.7, 5.1], "optB88-vdW": [2.6, 4.4, 5.7], "RPBE": [1.7, 3.7, 5.1], "range": [1.3, 1.0, 0.9], "range_without_RPBE": [1.3, 1.0, 0.9]}}, "backward": {"rev-vdW-DF2_zero_point_change_to_the_top_eV": -0.03, "rev-vdW-DF2_prefactor_over_the_top_at_300_°C_per_s": "8.5e+12", "log10_rate_constant_per_s": {"rev-vdW-DF2": [-4.2, -1.2, 1.0], "r²SCAN+rVV10": [-6.1, -2.8, -0.4], "optB88-vdW": [-4.1, -1.1, 1.0], "RPBE": [-3.7, -0.7, 1.3], "range": [2.4, 2.1, 1.7], "range_without_RPBE": [2.0, 1.7, 1.4]}}}, "in_rev-vdW-DF2": {"apart": {"PFO*": "O to 1 Ru; P to 3 Ru", "PF*": "P to 3 Ru", "O*": "O to 3 Ru"}, "along_the_path": {"before": {"eV_against_the_top_on_the_structures_mesh": -0.98, "parting_O1–P2_Å": 1.57, "bonded": "O to 1 Ru; P to 3 Ru"}, "top": {"eV_against_the_top_on_the_structures_mesh": 0.0, "parting_O1–P2_Å": 2.04, "bonded": "O to 2 Ru; P to 3 Ru"}, "after": {"eV_against_the_top_on_the_structures_mesh": -1.31, "parting_O1–P2_Å": 3.07, "bonded": "O to 3 Ru; P to 3 Ru"}}, "at_the_top": {"bonds_to_the_slab_Å": {"O1–Ru(s)": [2.06, 2.09], "P2–Ru(s)": [2.24, 2.28, 2.38]}, "own_bonds_Å": {"O1–P2": 2.04, "P2–F3": 1.59}, "bader_charge_e": -0.67, "bader_charges_e": {"O1": -0.88, "P2": 0.99, "F3": -0.78}, "work_function_eV": {"clean": 5.3, "with_it": 5.53}, "d_band_centre_of_the_bonded_atoms_when_clean_eV": -1.46, "largest_move_of_a_slab_atom_Å": 0.12, "wavenumbers_cm-1": "351i 94 126 202 265 292 299 491 815", "structure_Å": "O1 0.00 0.00 1.63; P2 0.90 1.83 1.64; F3 0.71 1.98 3.21; Ru(s) -0.60 1.21 0.04; Ru(s) 0.86 -1.05 0.08; Ru(s) 2.32 1.22 0.02; Ru(s) 0.86 3.65 0.10"}}, "run_times": ["a search for a fragment's poses with the learned potential PET-MAD (67 atoms): 289 s on 16 vCPUs (AMD EPYC).", "a search for a step's saddles with the learned potential PET-MAD (67 atoms): 465 s on 16 vCPUs (AMD EPYC).", "rev-vdW-DF2 search for a saddle and its ends in our DFT code, with the learned potential PET-MAD choosing the steps (67 atoms): 704 s on 16 vCPUs (AMD EPYC).", "rev-vdW-DF2 relaxation of a slab in our DFT code (64 atoms): 29 s on 16 vCPUs (AMD EPYC).", "rev-vdW-DF2 single point on a slab in our DFT code, with a search for lower electronic states, 3 runs (64 to 67 atoms): 16 to 310 s each on 16 vCPUs (AMD EPYC).", "r²SCAN+rVV10 single point on a slab in our DFT code, with a search for lower electronic states, 2 runs (64 to 67 atoms): 130 to 204 s each on 16 vCPUs (AMD EPYC).", "optB88-vdW single point on a slab in our DFT code, with a search for lower electronic states, 2 runs (64 to 67 atoms): 32 to 40 s each on 16 vCPUs (AMD EPYC).", "RPBE single point on a slab in our DFT code, with a search for lower electronic states, 2 runs (64 to 67 atoms): 24 to 36 s each on 16 vCPUs (AMD EPYC).", "searches for saddles and their ends with a learned potential, and not DFT (67 atoms): 14 s on one shared H100.", "rev-vdW-DF2 force constants of an adsorbate by finite differences in our DFT code (67 atoms): 336 s on 16 vCPUs (AMD EPYC)."]}